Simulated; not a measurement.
{"formula": "Cr4RuIr3", "space_group": "I4/mmm", "property": "magnetocrystalline anisotropy and orbital moments", "method": {"name": "r²SCAN with spin–orbit coupling, in the projected form, by second variation, summed by tetrahedra, without the spins' canting", "program": "dft", "known_error": "On 20 ferromagnetic metals in our tests, given their measured structures and orders, it had the measured easy direction for 16 and the anisotropy constant within a factor of two for 10, but another order can reverse its sign. r²SCAN has no unique form for spins that can tilt. On 60 random magnets with small cells, in the DFT code but with smearing, older PAW data and coarser k-meshes, the spin–orbit part in its multicollinear form, which we trust less, differed from the projected form's by a median of 21%, and had the other sign for 6."}, "notes": ["In the calculated order, spins are opposed in all of the Cr–Cr pairs at 2.71 Å and in none at 3.70 Å. The real crystal's pattern can be another.", "With so heavy an element, second variation can be a third off a self-consistent result.", "The anisotropy is for 0 K, and includes the dipolar energy. We haven't tested the orbital moments against measurements.", "The remaining notes are on the crystal's structure and ground state.", "r²SCAN puts the magnetic metals Cr, Fe and Co too low in energy beside many of their compounds, so one that has been made can seem unstable, most of all where that element is among its competing phases.", "r²SCAN can give a metal moments that are too large, or that the real one lacks, and can choose the wrong order.", "r²SCAN's large moments on Cr made several metals' volumes over 5% too large in our tests."], "structure": {"cell": {"a": 3.827, "c": 14.81}, "sites": [["Cr", "8g", 0, 0.5, 0.1249], ["Ru", "2a", 0, 0, 0], ["Ir", "2b", 0, 0, 0.5], ["Ir", "4e", 0, 0, 0.2497]], "relaxed_in": "r²SCAN", "starting_structure": "a calculated one from the Alexandria database"}, "values": {"anisotropy_constant_MJ_per_m3": -15.2, "anisotropy_energy_meV_per_magnetic_atom": -2.6, "easy_plane_at_right_angles_to": "c", "direction_is_clear_of_the_k_point_error": true, "orbital_moments_μB": {"spins along c": {"Cr": 0.01}, "spins along a": {"Cr": 0.03}}}, "ground_state": {"method": "r²SCAN", "program": "dft", "energy_above_hull_meV_per_atom": 53, "magnetic_order": "antiferromagnetic"}, "notes_on_the_results": {"notes": ["Spin–orbit coupling is added to the collinear state by second variation. In r²SCAN the spin moments within atomic spheres are Cr ±2.63 μB.", "The spins lie in the plane at right angles to c. Along c they cost 2.57 meV per magnetic atom more, so K = −15.18 MJ/m³, to within about 0.29 from the k-points and how they are summed.", "In meV per magnetic atom, the energy along a less that along c is made of −2.57 from spin–orbit coupling in second variation with smearing, −0.04 from removing the smearing and +0.05 from the dipolar fields between the atoms (without a sample's shape). Half the change in each element's spin–orbit energy is Cr +0.24, Ru +0.11, Ir −2.64. That splits what two elements cause together equally between them, and would add up to the first part if second order were exact.", "Orbital moments are means over a site's atoms, projected on orthogonalised (Löwdin) atomic orbitals, in second variation, and positive where parallel to the atom's spin.", "The dipolar part is summed over the spin density of the run without spin–orbit coupling. It leaves out each atom's field on itself, taking an atom to be all the points that lie nearest to it.", "In its projected form, r²SCAN sees the spin density only along the direction that is being tested, so a tilt of the spins away from that direction has no exchange field. Symmetry lets the spins cant when they lie along some of these directions. The projected form leaves out the energy of that canting, which can exceed the whole anisotropy, and reverse its sign.", "The finest k-mesh has 1,600 points. The directions' energies are summed on it by tetrahedra, which have no smearing but converge more slowly with the k-mesh. The density, the spin and orbital moments and the elements' shares have a Gaussian smearing of 0.1 eV. The PAW data and the cutoff, of 627 eV, are the defaults of the DFT code."]}, "run_times": {"this_property": ["r²SCAN single point (16 atoms, 200 k-points, spin-polarised): 76 s on 8 vCPUs (Intel Xeon).", "NumPy and SciPy, dipolar sum over the spin density: 16 s on 8 vCPUs (Intel Xeon).", "r²SCAN single point with force-theorem magnetic anisotropy, continued from the converged state (16 atoms, 200 k-points, 1,600-point k-mesh for the non-self-consistent bands, spin-polarised): 12 min on 8 vCPUs (Intel Xeon).", "Together these used 1.9 vCPU-hours."]}}